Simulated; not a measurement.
{"formula": "TiTaPt2", "space_group": "P4/mmm", "property": "magnetic ground state among collinear orders", "method": {"name": "r²SCAN", "program": "dft", "known_error": "On metals with no moment on V to Ni or in an f shell in our tests, it told rightly whether a magnet has a net moment or is an antiferromagnet in 4 of 7, gave moments to 7 of 18 that have no magnetic order, and made weak magnets' moments several times too large. Its competing phases and elements may have used any of our builds. Put on one zero, their energies agreed within 0.13 meV per atom in nine of ten, but about one magnetic run in fifty ended in another state."}, "notes": ["The moments are spins alone, and a site's is that within a sphere whose radius is about 0.4 of its atom's shortest bond.", "The values with spin–orbit coupling rest on a further run, with no atom moved and the spins started along c. All the others leave it out."], "caution": "Some of these results are doubtful; see the notes after them.", "values": {"magnetic_order": "antiferromagnetic", "kind_of_order_is_decided_in_this_method": false, "net_moment_μB_per_formula_unit": 0.0, "site_moments_μB": {"Ti": [0.16, -0.16]}, "with_spin_orbit": {"sizes_of_spin_moments_μB": {"Ti": 0.25}}, "without_it_on_the_same_k_points": {"sizes_of_spin_moments_μB": {"Ti": 0.25}}, "list_of_orders": [{"order": "the ground state's order (spins opposed in half of the Ti–Ti pairs at 3.95 Å)", "energy_meV_per_magnetic_atom": -1.4}, {"order": "no moments", "energy_meV_per_magnetic_atom": 0}]}, "structure": {"cell": {"a": 3.951, "c": 4.016}, "sites": [["Ti", "1a", 0, 0, 0], ["Ta", "1c", 0.5, 0.5, 0], ["Pt", "2e", 0, 0.5, 0.5]], "relaxed_in": "r²SCAN", "starting_structure": "a calculated one from the Alexandria database"}, "ground_state": {"method": "r²SCAN", "program": "dft", "energy_above_hull_meV_per_atom": 48}, "notes_on_the_results": {"notes": ["By their coarse meshes of k-points, the list's energies can be several meV off.", "The magnetic order is undecided, since the lowest states are too close to rank with confidence. The values are for one of them. Spins are opposed in half of the Ti–Ti pairs at 3.95 Å and in all at 4.02 Å. The spins form alternating (101) layers, 2.8 Å apart. Only some starts reach its moments, and DFT often gives such a metal moments that the real one lacks, so this one's may not be real.", "This is the lowest state found from eight collinear starts. The list's distances and energies, per Ti, are from rougher runs with fewer k-points, on the structure relaxed from parallel spins. With the two compared states relaxed and with the full k-points, this state lies 0.7 meV per Ti below the state without moments."]}}